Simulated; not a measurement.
{"material": "amorphous Si₇₅B₂₅ oxynitride with 65% N", "nominal_atomic_percent": {"B": 10.35, "N": 38.09, "O": 20.51, "Si": 31.05}, "how_its_cells_were_made": "The learned potential PET-MAD-S 1.6 cooled 6 melts of about 100 atoms (starting temperature 3900 to 4200 K) at 110 to 120 K/ps, with its pressure corrected to DFT's, to 45% of their starting temperature, and then to 300 K in a few ps. VASP, in r²SCAN+rVV10 without spin, then relaxed each glass's atoms and volume at 0 K. Springs kept the hot anions from pairing. So fast a quench leaves more disorder than a real glass has, and the composition may really crystallise or unmix.", "caution": "Some of these results are doubtful; see the notes after them.", "cells": 6, "density": {"method": "The volume that VASP's r²SCAN+rVV10 gave after the learned potential's quench.", "known_error": "It was 4% from the measured density (root mean square) in 45 oxide glasses and dense films.", "g_per_cm3": 2.57}, "thermal_conductivity": {"method": "Calculated by the harmonic theory of Allen and Feldman, in r²SCAN+rVV10 without spin, by our plane-wave PAW DFT code. That relaxed each cell's atoms again at its volume, to 0.003 eV/Å, and found its force constants by perturbation theory, at 500 eV and Γ. They were interpolated to 4×4×4 wavevectors, with the long-ranged forces of the Born charges. A mode's diffusivity sums its couplings to the others by the heat flux, and we gave that sum's delta function a Gaussian's standard deviation of 1.8 to 2 meV, which is four spacings of the lower half of the modes. The modes have Bose–Einstein statistics, and the structure is frozen at every temperature. Anharmonicity, the long free paths of sound waves, any electrons' heat and a film's interfaces are left out.", "known_error": "It usually reads low, and it failed its check on films. For about 55 bulk oxide glasses at room temperature, it gave a median 0.8 of the measured value, and 0.65 to 1.1 for eight in ten. About a quarter of those were measured as diffusivities, which we multiplied by our own heat capacities. For 19 oxide and nitride films the median was 0.8 too, but that range was 0.5 to 1.6, and it predicted the changes between one laboratory's films no better than assuming none. In–Zn and In–Ga–Zn oxides read 0.45 to 0.75, and no oxide of Hf or Zr could be checked. Other temperatures are nearly unchecked, and the cold values can be much lower still, as Si₃N₄'s was at 100 K.", "numerical_tests": "In tests on three to fourteen oxide cells each, other k-points, a higher cutoff or HSE06 moved the value at 300 K by under 2%. Twice the atoms moved Al₂O₃'s by 2%, and SiO₂'s by −1 ± 8%. VASP's force constants, with our own sum, agreed within 3% in two cells.", "cautions": ["Some of these results are doubtful; see the notes after them."], "at_300_k_w_per_m_k": 1.08, "its_standard_error_over_the_cells": 0.03, "by_cell_at_300_k_w_per_m_k": {"1": 1.02, "2": 1.18, "3": 1.03, "4": 1.12, "5": 1.05, "6": 1.06}, "thermal_diffusivity_at_300_k_mm2_per_s": 0.574, "by_temperature_w_per_m_k": {"100 K": 0.416, "150 K": 0.651, "200 K": 0.833, "250 K": 0.972, "300 K": 1.08, "400 K": 1.22, "500 K": 1.32, "600 K": 1.38}, "notes_on_the_results": {"cautions": ["In cells 5 and 6, halving or doubling the Gaussian changes the value at 100 K by 11%."]}}, "minimum_thermal_conductivity": {"method": "Cahill and Pohl's formula, for comparison, with the speeds of sound from Voigt's averages of VASP's r²SCAN+rVV10 elastic constants. For those a learned potential proposed how the ions follow a strain.", "known_error": "For about 75 oxides and nitrides, the value at 300 K was a median 1.0 times the measured one, and 0.7 to 1.6 for eight in ten. Such cells' Young's moduli average about a fifth under the measured ones, so the speeds are probably a tenth low.", "longitudinal_and_transverse_speeds_km_per_s": [8.5, 4.88], "at_300_k_w_per_m_k": 1.4, "at_high_temperature_w_per_m_k": 1.9}, "thermodynamics": {"method": "Our harmonic sums over the same r²SCAN+rVV10 modes of our DFT code, at constant volume.", "known_error": "They weren't checked against measurements. They leave out anharmonicity, expansion, the glass transition and the configurational entropy.", "heat_capacity_j_per_g_k": {"100 K": 0.199, "150 K": 0.353, "200 K": 0.495, "250 K": 0.621, "300 K": 0.73, "400 K": 0.898, "500 K": 1.01, "600 K": 1.09}, "vibrational_entropy_at_300_k_j_per_k_and_mole_of_atoms": 10.7, "zero_point_energy_mev_per_atom": 116.0}, "vibrations": {"method": "Our sums over the same harmonic r²SCAN+rVV10 modes and Allen–Feldman diffusivities of our DFT code, with the cells pooled. A participation ratio is 1 where all atoms share a mode's energy equally.", "known_error": "They weren't checked against measurements. In four cells of various glasses, VASP's wavenumbers agreed within about 5 cm⁻¹ (root mean square). So small a cell describes the lowest band poorly, and overstates a localised mode's participation ratio.", "columns": ["per cent of the modes", "their mean diffusivity in mm²/s", "per cent of the conductivity at 300 K", "their mean participation ratio at Γ", "per cent of the infrared intensity at Γ, by the Born charges of every cell"], "by_wavenumber_per_cm": {"0 to 100": [2.0, 1.458, 9.1, 0.31, 0.0], "100 to 200": [8.6, 0.808, 21.4, 0.41, 0.2], "200 to 300": [10.7, 0.707, 21.6, 0.47, 0.8], "300 to 400": [12.0, 0.613, 18.8, 0.47, 2.4], "400 to 500": [11.0, 0.484, 11.9, 0.45, 4.9], "500 to 600": [7.6, 0.424, 6.0, 0.42, 3.8], "600 to 700": [8.6, 0.356, 4.7, 0.35, 5.9], "700 to 800": [8.1, 0.263, 2.6, 0.34, 8.0], "800 to 900": [7.4, 0.208, 1.5, 0.26, 16.0], "900 to 1000": [6.9, 0.189, 0.9, 0.19, 17.0], "1000 to 1100": [6.0, 0.226, 0.7, 0.17, 14.3], "1100 to 1200": [4.5, 0.238, 0.4, 0.14, 9.0], "1200 to 1300": [2.6, 0.132, 0.1, 0.09, 5.1], "1300 to 1400": [2.1, 0.139, 0.1, 0.06, 6.1], "1400 to 1500": [1.0, 0.138, 0.0, 0.05, 3.0], "1500 to 1600": [0.4, 0.034, 0.0, 0.03, 1.1], "1800 to 1900": [0.1, 0.016, 0.0, 0.02, 0.3], "1900 to 2000": [0.2, 0.05, 0.0, 0.02, 1.7], "2000 to 2100": [0.1, 0.086, 0.0, 0.02, 0.5]}}, "dielectric_response": {"method": "Perturbation theory in r²SCAN+rVV10 by our DFT code, on a shifted 2×2×2 mesh, with the ions' part from the harmonic modes at Γ. One soft mode can dominate that part in a cell, so these are medians over every cell.", "known_error": "These weren't themselves checked against measurements. In 356 oxide cells both constants were a median 2% above those of a method in VASP, whose static constant erred by about 25% against measured oxides. That one was 1.6 to 1.8 times too high for five of nine films with much La or Zr, and only 0.4 to 0.6 of the four highest measured constants, those of Nb₂O₅, SrTa₂O₆, LaLuO₃ and a bismuth borate.", "electronic_dielectric_constant": 3.24, "static_dielectric_constant": 6.05, "mean_born_charges_e": {"B": 2.05, "N": -2.19, "O": -1.85, "Si": 3.24}}, "notes_on_the_results": {"caution": ["In these cells, as last relaxed in r²SCAN+rVV10 by our DFT code, boron has only two neighbours within 2 Å at 6 of 62 sites. The learned potential's fast quench often leaves such atoms, which a real glass needn't have. In r²SCAN+rVV10, cells with them typically have a harmonic mode at 1,800 to 2,100 cm⁻¹, which cells without them lack."]}, "run_times": ["r²SCAN+rVV10 relaxation, perturbation theory with a field and Allen–Feldman sums in our DFT code, 6 runs (99 to 104 atoms): 316 to 444 s each on 16 vCPUs (AMD EPYC)."]}